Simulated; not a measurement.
{"formula": "WMoTeSe3", "space_group": "P3m1", "property": "Bader charges", "method": {"name": "r²SCAN+rVV10, with Bader's analysis of the density", "program": "our DFT code", "known_error": "In our tests on over 100 crystals, our DFT code's and VASP's mean charges of an element differed by 0.01 e in the median, and by about 0.3 e at most, in perchlorates, where our DFT code's match a calculation with all the electrons."}, "notes": ["Sites are numbered by element in the order of the structure's list, and are given only where an element's atoms differ by 0.05 e or more.", "A Bader charge is not an oxidation state: in a salt it's usually smaller, and in an alloy it also counts how the atoms share the space.", "Our own script averages the atoms' charges, and gives any maximum of the density on a bond between two like atoms of a non-metal or metalloid to those atoms.", "The values leave out spin–orbit coupling.", "The remaining notes are on the crystal's structure and ground state.", "Without spin–orbit coupling, a narrow gap in r²SCAN+rVV10 of a compound of Sb, Te, Hg or Tl can be too wide as well as too narrow."], "structure": {"cell": {"a": 3.356, "c": 26.832}, "sites": [["W", "1a", 0, 0, 0], ["W", "1b", "1/3", "2/3", 0.2432], ["Mo", "1a", 0, 0, 0.4859], ["Mo", "1b", "1/3", "2/3", 0.7425], ["Te", "1a", 0, 0, 0.6729], ["Te", "1a", 0, 0, 0.8121], ["Se", "1a", 0, 0, 0.1819], ["Se", "1a", 0, 0, 0.3045], ["Se", "1b", "1/3", "2/3", 0.0613], ["Se", "1b", "1/3", "2/3", 0.4248], ["Se", "1b", "1/3", "2/3", 0.5471], ["Se", "1b", "1/3", "2/3", 0.9386]], "relaxed_in": "r²SCAN+rVV10", "starting_structure": "a calculated one from the Alexandria database"}, "values": {"mean_charges_e": {"W": 1.19, "Mo": 0.84, "Te": -0.29, "Se": -0.58}, "charges_of_unlike_sites_e": {"Mo1": 1.08, "Mo2": 0.61, "Se1": -0.6, "Se2": -0.59, "Se3": -0.59, "Se4": -0.54, "Se5": -0.55, "Se6": -0.61}, "mean_basin_volumes_Å3": {"W": 14.6, "Mo": 14.7, "Te": 28.0, "Se": 24.6}}, "ground_state": {"method": "r²SCAN+rVV10", "program": "our DFT code", "energy_above_hull_meV_per_atom": 26, "magnetic_order": "none"}, "run_times": {"this_property": ["Our DFT code, r²SCAN+rVV10 single point with Bader charges (12 atoms, 225 k-points): 74 s on 4 vCPUs (AMD EPYC)."]}}